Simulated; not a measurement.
{"material": "amorphous Sb₂₄Ga₁₉Se₅₀S₇", "family": "selector and phase-change alloys", "design": {"base": "Se", "second": "Ga", "second_percent": 19, "third": "Sb", "third_percent": 24, "fourth": "S", "fourth_percent": 7}, "nominal_atomic_percent": {"Ga": 19.0, "S": 7.0, "Sb": 24.0, "Se": 50.0}, "method": "One cell of this glass, which learned potentials quenched from the melt and DFT then relaxed. One cell's values scatter about the glass's. The melts were cooled under a load, which was chosen to bring six trial glasses near their measured densities. So fast a quench leaves more disorder than a real glass has, and the composition may really crystallise or unmix. VASP then calculated the cells in r²SCAN+rVV10 at one k-point, without spin. A cell counts as relaxed if no force is over 0.15 eV/Å. A learned potential proposes how the ions follow a strain or a field, and directions in which it slides are pinned. That can leave one cell's modulus a fifth too high. The moduli are Voigt's averages, an upper bound. Neighbours are counted within 0.4 Å of the sum of their covalent radii but not across four-membered rings, and their means are over the atoms. The mean bond length averages each kind of bond's median. The formation energy is from the elements' crystals and molecules, whose runs had their own cutoff and k-meshes, with no correction. The electrons' responses are plain r²SCAN's. The spectrum is of independent electrons on a finer mesh, with the empty bands raised by HSE06's shift. Tauc's line is fitted where α is 100,000 to 400,000 per cm. The index is at 1550 nm, from that spectrum alone. The index leaves out the defects' absorption, below the Tauc gap or under 0.25 eV in r²SCAN. A nearly gapless cell's index can be a fifth from the others'.", "check_against_measurements": {"summary": "Against measurements on chalcogenide films and glasses, this method's mean error, and its root-mean-square error in a change, were: density 3% low and 4% (32 cases, and 1 with no value); Young's modulus 14% low and 20% (32 cases); index 7% high and 11% (18 cases); dielectric constant κ 4% high and 24% (8 cases, and 2 with no value); Tauc gap 22% low and 29% (27 cases). Over amorphous materials of all sorts, they were 1% high and 2% for 50 bond lengths, and 1% high and 13% for 53 coordination numbers. Between like materials the Tauc gap did no better than predicting no change. There were too few cases to judge dielectric constant κ. No formation energy or thermal conductivity was compared.", "properties": {"density": {"bar": "met", "least_change_taken_as_resolved": "10%"}, "Young's modulus": {"bar": "missed, with an error in a change of 20%, against a bar of 13% and 44% for predicting no change", "least_change_taken_as_resolved": "22%"}, "refractive index": {"bar": "missed, with an error in a change of 11%, against a bar of 3.5% and 22% for predicting no change", "least_change_taken_as_resolved": "13%"}, "mean bond length": {"bar": "missed, with an error in a change of 2.7% among films, against a bar of 2% and 22% for predicting no change", "least_change_taken_as_resolved": "4%"}, "mean coordination number": {"bar": "missed, with an error in a change of 13% (15% among films), against a bar of 10% and 69% for predicting no change", "least_change_taken_as_resolved": "17%"}}, "failed": {"Tauc gap, between like materials": "an error in a change of 29%, against a bar of 9% and 24% for predicting no change"}}, "atoms_in_the_cell": {"Ga": 19, "S": 7, "Sb": 25, "Se": 51}, "density_g_per_cm3": 4.932, "youngs_modulus_gpa": 23.891, "mean_coordination": 2.843, "mean_bond_length_angstrom": 2.535, "formation_energy_ev_per_atom": -0.372, "static_dielectric_constant": 22.979, "refractive_index": 3.058, "tauc_gap_ev": 1.412, "bulk_modulus_gpa": 21.905, "shear_modulus_gpa": 9.062, "electronic_dielectric_constant": 8.91, "hse06_gap_between_levels_at_gamma_ev": 1.218, "failures": [], "structure_from_the_learned_potential": {"cubic_cell_side_angstrom": 14.065, "positions_angstrom": {"Ga": [[12.097, 10.088, 9.909], [9.647, 10.348, 12.528], [3.41, 0.934, 13.601], [4.022, 2.99, 5.924], [10.012, 2.403, 2.323], [3.314, 9.672, 5.229], [1.095, 6.564, 0.467], [6.797, 2.178, 0.316], [2.165, 7.0, 4.289], [11.638, 13.701, 8.554], [3.337, 7.303, 11.139], [10.071, 10.245, 2.374], [7.77, 7.387, 13.661], [6.261, 5.004, 12.388], [12.538, 3.279, 9.504], [11.603, 7.489, 0.255], [4.904, 7.182, 7.747], [13.599, 6.781, 10.975], [11.592, 4.213, 5.535]], "S": [[11.786, 6.441, 12.306], [2.871, 1.62, 4.412], [8.133, 11.321, 2.634], [1.68, 4.447, 14.037], [9.613, 0.5, 3.522], [10.501, 8.293, 3.644], [7.337, 2.972, 12.292]], "Sb": [[7.128, 10.04, 4.445], [12.036, 13.649, 3.724], [6.357, 13.097, 11.825], [0.064, 10.321, 2.776], [9.782, 4.503, 12.319], [9.097, 0.89, 6.322], [9.599, 13.362, 0.52], [0.47, 5.556, 7.309], [1.162, 13.813, 1.862], [2.639, 9.794, 1.404], [1.324, 0.747, 9.876], [8.785, 6.427, 3.562], [9.635, 9.434, 5.758], [6.855, 2.403, 4.328], [10.143, 6.162, 7.814], [0.919, 11.565, 7.284], [4.408, 10.27, 9.21], [4.867, 10.821, 13.094], [13.968, 2.302, 2.614], [4.83, 3.557, 9.283], [2.607, 3.529, 2.546], [4.934, 0.221, 4.323], [13.703, 3.051, 13.905], [8.444, 11.848, 8.554], [1.285, 11.961, 10.274]], "Se": [[9.441, 3.972, 6.513], [7.882, 3.52, 2.015], [5.266, 8.707, 11.541], [5.98, 12.595, 9.195], [0.306, 4.562, 10.353], [13.15, 11.528, 11.488], [11.731, 0.631, 6.269], [8.139, 12.532, 6.062], [3.632, 13.319, 1.273], [2.68, 3.626, 7.796], [8.295, 7.195, 6.261], [13.378, 8.207, 9.099], [10.219, 3.691, 9.856], [2.964, 7.187, 1.968], [4.34, 7.454, 5.377], [4.279, 0.547, 11.428], [12.135, 6.535, 6.075], [5.496, 1.226, 6.748], [13.506, 12.257, 0.873], [3.592, 11.441, 6.806], [1.008, 0.98, 13.08], [2.821, 7.709, 8.819], [6.35, 9.114, 8.011], [5.249, 4.405, 4.448], [11.875, 11.46, 7.889], [4.0, 4.905, 11.407], [11.612, 4.036, 3.13], [6.994, 13.911, 0.722], [1.281, 7.806, 12.417], [4.214, 10.625, 3.231], [12.745, 0.947, 10.288], [4.454, 2.868, 0.502], [9.798, 12.706, 12.11], [13.297, 3.241, 7.08], [9.31, 0.272, 9.064], [11.339, 9.926, 0.281], [9.592, 6.323, 0.84], [5.856, 6.18, 0.301], [13.322, 7.085, 1.818], [1.029, 4.989, 4.698], [0.943, 12.451, 4.143], [11.453, 11.197, 4.2], [1.087, 0.067, 7.334], [10.677, 1.637, 0.138], [6.827, 7.897, 2.943], [6.28, 5.276, 8.116], [9.97, 9.23, 10.503], [8.092, 6.34, 11.377], [0.995, 8.909, 5.151], [2.375, 11.28, 12.525], [7.71, 9.741, 13.74]]}}, "structure_relaxed_by_dft": {"cubic_cell_side_angstrom": 14.264, "positions_angstrom": {"Ga": [[12.232, 10.207, 10.288], [9.686, 10.437, 12.869], [3.517, 1.066, 13.68], [4.147, 2.812, 6.052], [10.229, 2.51, 2.342], [3.372, 9.807, 5.126], [1.092, 6.601, 0.42], [6.939, 2.419, 0.415], [2.225, 6.936, 4.266], [11.673, 13.955, 8.853], [3.399, 7.316, 11.204], [10.477, 10.397, 2.442], [7.873, 7.524, 13.843], [6.343, 5.157, 12.517], [12.719, 3.3, 9.584], [11.748, 7.592, 0.232], [4.88, 7.35, 7.803], [13.749, 6.868, 11.116], [11.687, 4.211, 5.587]], "S": [[12.118, 6.31, 12.625], [3.196, 1.45, 4.376], [8.51, 11.496, 2.492], [1.638, 4.434, 0.103], [9.887, 0.547, 3.461], [10.77, 8.447, 3.727], [7.467, 3.139, 12.56]], "Sb": [[7.388, 10.31, 4.293], [12.27, 13.936, 3.679], [6.36, 13.674, 12.064], [0.119, 10.21, 2.793], [9.904, 4.621, 12.474], [9.107, 0.557, 6.708], [9.696, 13.762, 0.46], [0.46, 5.477, 7.337], [0.936, 13.705, 1.179], [2.686, 9.719, 1.322], [1.293, 0.423, 9.793], [9.006, 6.641, 3.672], [9.826, 9.768, 5.784], [7.158, 2.555, 4.485], [10.2, 6.215, 7.889], [0.92, 11.971, 6.56], [4.441, 10.258, 9.603], [4.747, 11.689, 13.582], [0.365, 1.881, 2.621], [4.993, 3.687, 9.346], [2.825, 3.44, 2.575], [5.367, 0.224, 4.346], [13.876, 3.018, 0.083], [8.784, 11.944, 9.333], [1.195, 11.767, 10.392]], "Se": [[9.535, 4.032, 6.588], [8.032, 3.673, 2.189], [5.108, 8.874, 11.767], [6.116, 12.468, 9.706], [0.276, 4.682, 10.331], [13.35, 11.684, 11.826], [11.701, 0.581, 6.623], [8.259, 12.338, 6.707], [3.985, 13.613, 1.02], [2.799, 3.566, 7.901], [8.449, 7.446, 6.31], [13.488, 8.379, 9.321], [10.413, 3.789, 9.998], [3.003, 7.163, 1.943], [4.323, 7.57, 5.392], [4.285, 0.871, 11.452], [12.294, 6.525, 6.243], [5.608, 1.026, 6.862], [12.636, 13.082, 1.228], [3.466, 11.53, 6.76], [1.033, 1.081, 13.208], [2.784, 7.733, 8.909], [6.252, 9.319, 8.032], [5.343, 4.363, 4.643], [11.804, 11.647, 8.347], [4.085, 4.928, 11.504], [11.863, 4.038, 3.213], [7.201, 0.117, 0.819], [1.327, 7.799, 12.543], [4.282, 10.645, 3.065], [12.99, 0.967, 10.443], [4.533, 3.008, 0.465], [9.73, 12.769, 12.239], [13.409, 3.189, 7.15], [9.305, 0.337, 9.402], [11.54, 10.025, 0.249], [9.712, 6.476, 0.852], [5.933, 6.318, 0.24], [13.539, 7.236, 1.792], [1.08, 4.937, 4.725], [1.077, 12.472, 3.934], [11.687, 11.439, 4.338], [1.151, 0.209, 7.203], [10.688, 1.883, 0.025], [6.992, 8.055, 3.025], [6.333, 5.494, 8.186], [10.17, 9.209, 10.915], [8.189, 6.469, 11.53], [0.996, 8.954, 4.946], [2.262, 11.982, 12.76], [7.642, 9.852, 13.845]]}}, "run_times": ["melt and quench on a learned NEP in LAMMPS, and an anneal on PET-MAD-S 1.6, 6 runs (98 to 102 atoms): 777 to 1,399 s each on 4 vCPUs (AMD EPYC, Intel Xeon).", "r²SCAN+rVV10 relaxation in VASP, 6 runs (98 to 102 atoms): 633 to 1,966 s each on 16 vCPUs (AMD EPYC).", "r²SCAN response to a field in VASP, 4 runs (98 to 102 atoms): 1,187 to 7,247 s each on 16 vCPUs (AMD EPYC, Intel Xeon).", "r²SCAN+rVV10 force constants in VASP, 4 runs (98 to 102 atoms): 376 to 816 s each on 16 vCPUs (AMD EPYC, Intel Xeon).", "r²SCAN+rVV10 elastic constants in VASP, 6 runs (98 to 102 atoms): 679 to 1,713 s each on 16 vCPUs (AMD EPYC, Intel Xeon).", "HSE06 levels in VASP, 4 runs (98 to 102 atoms): 154 to 292 s each on 16 vCPUs (AMD EPYC, Intel Xeon).", "r²SCAN optical spectrum in VASP, 4 runs (98 to 102 atoms): 424 to 905 s each on 16 vCPUs (AMD EPYC, Intel Xeon)."]}